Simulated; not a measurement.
{"formula": "Na3Pd5F12", "space_group": "C2/m", "property": "orbital make-up of the electronic states", "method": {"name": "r²SCAN, with Löwdin's projections of the states", "program": "our DFT code", "known_error": "In our tests on 61 crystals, our DFT code and VASP agreed within 0.05 eV on a centre and 1 point on a share nine times in ten, but another choice of orbitals often changes a share by 10 to 60% of itself, and typically moves a centre by 0.1 eV, or by 0.3 for an early metal's d and 0.7 for a metal's p."}, "notes": ["Our DFT code projects the states on free atoms' orbitals, made orthogonal by Löwdin's method, and our own script averages over energy, so counts and shares are approximate.", "A shell's centre is the mean energy of the middle 80% of its filled states, over all its element's atoms, and its marks are the means around their 10% and 90% points. Its count includes its share of the bonds, so a formally empty shell has one too.", "What a shell has below the lowest energy that is counted, as in the 2s bands of N, O and F, is left out, so its count can be short.", "Energies are from the Fermi level, and states are counted down to −12 eV. A shell may have gaps between its marks, so its centre is a mean and needn't be a level. Weight in a distant band can pull a mark far out, and the centre too.", "Densities of states are of both spins, and are converged to about 5%, except beside narrow peaks and in dips. Those at the Fermi level are averaged over about 0.1 eV, so beside a steep edge they take in its tail.", "The rest of the states lies in shells that aren't named, such as most elements' outer s, or in no orbital, as between the atoms. Most metals' empty p shells aren't projected on, so their neighbours' counts and shares take in part of that weight.", "The remaining notes are on the crystal's structure and ground state.", "Without a U, r²SCAN can turn an insulating oxide or halide with moments into a metal.", "r²SCAN can give a metal moments that are too large, or that the real one lacks, and can choose the wrong order."], "caution": "The crystal's structure or ground state is in some doubt; see the notes after the results.", "structure": {"cell": {"a": 12.934, "b": 6.958, "c": 6.72, "beta": 109.87}, "sites": [["Na", "2a", 0, 0, 0], ["Na", "4h", 0, 0.2592, 0.5], ["Pd", "2b", 0, 0.5, 0], ["Pd", "4e", 0.25, 0.25, 0], ["Pd", "4i", 0.23, 0, 0.4648], ["F", "4i", 0.0686, 0, 0.3806], ["F", "4i", 0.2043, 0, 0.1529], ["F", "4i", 0.243, 0, 0.7676], ["F", "4i", 0.3901, 0, 0.5298], ["F", "8j", 0.0714, 0.293, 0.8846]], "relaxed_in": "r²SCAN", "starting_structure": "a calculated one from the Materials Project"}, "values": {"filled_shells": {"Pd 4d": {"electrons_per_atom": 8.5, "centre_eV": -2.44, "lower_mark_eV": -6.5, "upper_mark_eV": -1.3}, "F 2p": {"electrons_per_atom": 5.6, "centre_eV": -5.63, "lower_mark_eV": -7.2, "upper_mark_eV": -3.4}}, "states_at_the_fermi_level_per_eV_per_atom": 0.091, "mean_states_per_eV_per_atom_in_ranges_from_the_fermi_level": {"−1.5 to 0 eV": 0.28, "−0.3 to 0 eV": 0.14, "0 to 0.3 eV": 0.13, "0 to 1.5 eV": 0.3}, "shares_at_the_fermi_level_percent": {"Pd 4d": 80, "F 2p": 14, "the rest": 5}, "states_at_the_fermi_level_per_eV_per_atom_of_its_element": {"Pd 4d": 0.29, "F 2p": 0.022}}, "ground_state": {"method": "r²SCAN", "program": "our DFT code", "energy_above_hull_meV_per_atom": 56, "magnetic_order": "ferromagnetic", "kind_of_order_is_decided_in_this_method": false}, "notes_on_the_results": {"notes": ["Within 1.5 eV of the Fermi level the density of states, per eV and atom and averaged over about 0.1 eV, is highest (1.49) at the lower end of that range. Unaveraged, it is under 0.002, as in a gap or a very light band, from about −0.78 to −0.38 eV.", "The remaining notes are on the crystal's structure and ground state.", "The magnetic order is undecided, since the lowest states are too close to rank with confidence."]}, "run_times": {"this_property": ["Our DFT code, r²SCAN single point with density of states (20 atoms, 6×6×6 k-mesh, 11×11×11 k-mesh for the density of states, spin-polarised): 2.5 min on 16 vCPUs (Intel Xeon)."]}}